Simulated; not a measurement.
{"formula": "CdH2SeBr2", "space_group": "Cmc2_1", "property": "Bader charges", "method": {"name": "r²SCAN+rVV10, with Bader's analysis of the density", "program": "our DFT code", "known_error": "In our tests on over 100 crystals, our DFT code's and VASP's mean charges of an element differed by 0.01 e in the median, and by about 0.3 e at most, in perchlorates, where our DFT code's match a calculation with all the electrons."}, "notes": ["A Bader charge is not an oxidation state: in a salt it's usually smaller, and in an alloy it also counts how the atoms share the space.", "Our own script averages the atoms' charges, and gives any maximum of the density on a bond between two like atoms of a non-metal or metalloid to those atoms.", "The remaining notes are on the crystal's structure and ground state.", "The gap in r²SCAN+rVV10 is typically 20 to 30% too narrow, by our tests."], "structure": {"cell": {"a": 10.948, "b": 7.44, "c": 6.642}, "sites": [["Cd", "4a", 0, 0.098, 0], ["H", "8b", 0.0964, 0.3128, 0.3813], ["Se", "4a", 0, 0.3881, 0.25], ["Br", "8b", 0.1656, 0.1218, 0.6973]], "relaxed_in": "r²SCAN+rVV10", "starting_structure": "a calculated one from the Alexandria database"}, "values": {"mean_charges_e": {"Cd": 1.01, "H": 0.0, "Se": 0.15, "Br": -0.58}, "mean_basin_volumes_Å3": {"Cd": 18.8, "H": 6.4, "Se": 29.7, "Br": 37.0}}, "ground_state": {"method": "r²SCAN+rVV10", "program": "our DFT code", "energy_above_hull_meV_per_atom": 35, "magnetic_order": "none"}, "run_times": {"this_property": ["Our DFT code, r²SCAN+rVV10 single point with Bader charges (12 atoms, 150 k-points): 77 s on 4 vCPUs (Intel Xeon)."]}}